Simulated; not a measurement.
{"formula": "NbIrZn", "space_group": "Cmcm", "property": "Bader charges", "method": {"name": "r²SCAN, with Bader's analysis of the density", "program": "our DFT code", "known_error": "In our tests on over 100 crystals, our DFT code's and VASP's mean charges of an element differed by 0.01 e in the median, and by about 0.3 e at most, in perchlorates, where our DFT code's match a calculation with all the electrons."}, "notes": ["A Bader charge is not an oxidation state: in a salt it's usually smaller, and in an alloy it also counts how the atoms share the space.", "Our own script averages the atoms' charges, and gives any maximum of the density on a bond between two like atoms of a non-metal or metalloid to those atoms.", "Electrons between the atoms, as in an electride, count as an atom's unless the density has a maximum there.", "The values leave out spin–orbit coupling."], "structure": {"cell": {"a": 4.245, "b": 8.701, "c": 5.113}, "sites": [["Nb", "4c", 0, 0.2898, 0.25], ["Ir", "4c", 0, 0.6116, 0.25], ["Zn", "4a", 0, 0, 0]], "relaxed_in": "r²SCAN", "starting_structure": "a calculated one from the Alexandria database"}, "values": {"mean_charges_e": {"Nb": 1.45, "Ir": -1.61, "Zn": 0.16}, "mean_basin_volumes_Å3": {"Nb": 13.2, "Ir": 21.6, "Zn": 12.4}}, "ground_state": {"method": "r²SCAN", "program": "our DFT code", "energy_above_hull_meV_per_atom": 0, "magnetic_order": "none"}, "run_times": {"this_property": ["Our DFT code, r²SCAN single point with Bader charges (6 atoms, 960 k-points): 32 s on 4 vCPUs (AMD EPYC)."]}}